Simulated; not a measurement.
{"formula": "Rb3Ba2NpS6", "space_group": "C2/m", "property": "Bader charges", "method": {"name": "r²SCAN+rVV10, with Bader's analysis of the density", "program": "our DFT code", "known_error": "In our tests on over 100 crystals, our DFT code's and VASP's mean charges of an element differed by 0.01 e in the median, and by about 0.3 e at most, in perchlorates, where our DFT code's match a calculation with all the electrons."}, "notes": ["A Bader charge is not an oxidation state: in a salt it's usually smaller, and in an alloy it also counts how the atoms share the space.", "Our own script averages the atoms' charges, and gives any maximum of the density on a bond between two like atoms of a non-metal or metalloid to those atoms.", "The values leave out spin–orbit coupling.", "The remaining notes are on the crystal's structure and ground state.", "A partly filled 5f shell has several states in r²SCAN, and a calculation can end in one that is up to 0.1 eV per atom above the lowest, with another gap and another ranking of the magnetic orders.", "The ground state's moments on neptunium are the spins alone, without the orbital moments that spin–orbit coupling brings. The real moments on neptunium, and their order, may be quite different, or they may vanish.", "r²SCAN puts the filled 5f levels of neptunium too high and the empty ones too low, so the real gap may be much wider than r²SCAN's.", "r²SCAN+rVV10 can choose the wrong magnetic order, or give one to a crystal that really has none."], "caution": "The crystal's structure or ground state is in some doubt; see the notes after the results.", "values": {"mean_charges_e": {"Rb": 0.8, "Ba": 1.46, "Np": 2.08, "S": -1.24}, "mean_basin_volumes_Å3": {"Rb": 29.5, "Ba": 27.7, "Np": 18.5, "S": 35.9}}, "structure": {"cell": {"a": 7.627, "b": 13.172, "c": 7.959, "beta": 108.77}, "sites": [["Rb", "2a", 0, 0, 0], ["Rb", "4g", 0, 0.3272, 0], ["Ba", "4h", 0, 0.1665, 0.5], ["Np", "2d", 0, 0.5, 0.5], ["S", "4i", 0.2851, 0, 0.7025], ["S", "8j", 0.2115, 0.3565, 0.7032]], "relaxed_in": "r²SCAN+rVV10", "starting_structure": "a calculated one from the Alexandria database"}, "ground_state": {"method": "r²SCAN+rVV10", "program": "our DFT code", "energy_above_hull_meV_per_atom": 17, "magnetic_order": "antiferromagnetic", "kind_of_order_is_decided_in_this_method": false}, "notes_on_the_results": {"notes": ["The remaining notes are on the crystal's structure and ground state.", "The magnetic order is undecided, since the lowest states are too close to rank with confidence. The spins lie 7.6 Å or more apart and hardly couple, so they would be paramagnetic at all but the lowest temperatures.", "The gap depends on the order: in r²SCAN+rVV10 and on the same k-points, another state, with a net moment of 2.0 μB per formula unit, has a gap that is 0.07 eV narrower."]}, "run_times": {"this_property": ["Our DFT code, r²SCAN+rVV10 single point with Bader charges (24 atoms, 48 k-points, spin-polarised): 2.6 min on 16 vCPUs (Intel Xeon)."]}}